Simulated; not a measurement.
{"material": "amorphous GeO₂", "defect": "Ti in place of Ge", "method": "These results are calculated by density functional theory, in the hybrid HSE06 unless a key names another functional. The film is modelled by 6 periodic cells, with no surface, which were chosen from 11 for a low energy and a wide gap. First the learned potential PET-MAD-S 1.6 quenched them from the melt at about 60 K/ps, with springs to keep hot anions from pairing. r²SCAN then aged each by keeping whichever of over 100 local disturbances lowered it, and r²SCAN+rVV10 relaxed it to zero stress. Plain r²SCAN then relaxed its atoms once more. Each site is a random Ge atom of a cell. The film only relaxes about the defect, and isn't melted or annealed with it, so an impurity that was there during growth may be bonded otherwise. Our plane-wave PAW DFT code relaxed each charge at fixed volume and spin, first in r²SCAN (500 eV) from distorted starts and from the neighbouring charges' structures, and then in HSE06 (450 eV) from the best of those, at the k-point (¼, ¼, ¼), with Γ too for the band edges. Spin–orbit coupling and zero-point motion are left out. Charged cells have Kumagai and Oba's correction, and vertical levels that of Gake et al., both in our own code, with the film's dielectric constants from perturbation theory in r²SCAN, at Γ in one to three of its cells.", "known_error": "In our tests, mostly on vacancies, H and main-group guests in oxides and nitrides, a site's thermodynamic level in HSE06 moved by 0.05 eV in VASP at the same structures (root mean square), by 0.2 in a cell four times as large, and by 0.2 with 60% more starts, which moved a mean of six sites by 0.1. Most hardly moved, and a few by 1 eV or more. Those starts moved HSE06's vertical levels by 0.4 eV, and formation energies in both HSE06 and r²SCAN by 0.2, apart from two sites in Si₃N₄. Where we compared them, HSE06's gaps of such cells lay from about 1.5 eV under measured ones (SiO₂ and AlN) to about 1 over (Nb₂O₅), so whether a level near an edge is in a real film's gap isn't settled.", "check_against_measurements": "In HSE06, eleven vertical levels in amorphous oxides were 0.9 eV from measured absorption, photoemission and detrapping energies (root mean square), which misses our bar of 0.6, though an absorption also has the attraction that these leave out. The error in a change was 1.2 eV, against 2.1 for predicting none. HSE06's thermodynamic levels in two silicate glasses failed against redox potentials in melts: under 80% of pairs were in order, and changes were worse than predicting none. A melt compensates each charge and these cells don't, and the errors follow the defect's charge, by about 1 eV for each unit.", "definitions": "A level is the Fermi level at which two relaxed charges are equal in energy, whatever barrier lies between them. A vertical level keeps the atoms of its first charge, and has no attraction between electron and hole. Each method's edges are its own highest filled and lowest empty levels of the same cell with nothing added. They can be tail states, and they and the film's own traps can lie on the miscoordinated atoms that a fast quench leaves. U is the level at which a charge gains an electron less that at which it loses one. It is given only at sites where every carrier is on or beside the defect, and the spin on the Ti changes in both steps with no bond between anions made or broken, so its mean needn't be the difference of the mean levels. A carrier counts as spread if under about half of it lies in a sphere of 15 atoms' volume. So small a cell can't hold a shallow, hydrogen-like state. A state with no unpaired electron is spin-restricted. Each method has its own state of each charge, which is the lowest that it found, except that one with a spread carrier has to be 0.7 eV lower to count, and one with a carrier trapped elsewhere 0.5 eV. Charges that weren't tried can be lower, as the film itself can trap further carriers. A bond is any contact within 0.45 Å of the covalent radii's sum that no third atom bridges at over 80°. Formation energies have the Fermi level at the method's own valence edge, and exchange atoms with ω-Ti and Ge. They leave out what the glass itself gained, where undoing the defect shows a gain. If the Ti held all the change, its formal valence would be the charge plus 4. An atom's spin or share is that in its Voronoi cell.", "charges_tried": ["+1", "0", "−1", "−2"], "site": "2 of 6", "place_angstrom": [3.99, 10.48, 8.29], "bonds_of_the_Ge_that_was_there_in_r2scan": "O at 1.73, O at 1.74, O at 1.74, O at 1.76 Å", "the_host_cells_atoms_by_number_of_bonds_in_r2scan": {"Ge": {"4": 36}, "O": {"2": 72}}, "structure_before_relaxing_made_from_the_r2scan_host": {"lattice_angstrom": [[11.994, -0.055, -0.457], [-0.064, 13.009, -0.021], [-0.457, 0.013, 11.754]], "positions_angstrom": {"Ge1": [7.3, 2.34, 7.74], "Ge2": [1.09, 11.44, 0.11], "Ge3": [5.47, 3.15, 1.85], "Ge4": [3.83, 7.28, 7.82], "Ge5": [9.53, 8.63, 2.75], "Ge6": [8.11, 8.25, 7.25], "Ge7": [3.83, 7.45, 4.79], "Ge8": [6.72, 4.62, 4.1], "Ge9": [0.98, 6.2, 7.11], "Ge10": [3.81, 0.71, 3.23], "Ge11": [1.48, 1.6, 10.77], "Ge12": [1.47, 12.85, 5.11], "Ge13": [7.43, 9.04, 10.18], "Ge14": [3.12, 9.73, 11.31], "Ge15": [3.67, 4.79, 3.41], "Ge16": [11.74, 3.31, 0.39], "Ge17": [9.01, 2.86, 5.45], "Ge18": [10.55, 12.72, -0.31], "Ge19": [7.4, 6.18, 11.47], "Ge20": [8.37, 11.04, 0.94], "Ge21": [4.8, 7.33, 10.65], "Ge22": [1.98, 1.33, 7.74], "Ge23": [4.63, 1.23, 11.28], "Ge24": [10.37, 5.74, 1.64], "Ge25": [10.98, 8.35, 5.73], "Ge26": [5.05, 0.28, 8.36], "Ge27": [9.55, 2.2, 9.81], "Ge28": [11.16, 3.31, 3.51], "Ge29": [7.72, 5.34, 8.5], "Ge30": [1.89, 3.65, 5.6], "Ge31": [5.19, 11.58, 1.57], "Ge32": [1.78, 9.92, 6.02], "Ge33": [0.87, 13.34, 2.28], "Ge34": [10.55, 4.41, 7.74], "Ge35": [6.94, 7.78, 4.35], "O36": [7.86, 2.24, 9.4], "O37": [2.5, 1.13, 2.12], "O38": [5.7, 6.48, 11.89], "O39": [-1.41, 2.97, 9.07], "O40": [10.24, 8.97, 4.3], "O41": [6.8, 4.12, 2.42], "O42": [7.4, 3.29, 4.96], "O43": [4.49, 12.12, 3.08], "O44": [7.03, 4.07, 7.52], "O45": [4.67, 12.85, 0.51], "O46": [6.0, 2.44, 0.37], "O47": [1.86, 9.96, -0.32], "O48": [9.89, 4.22, 6.12], "O49": [8.22, 7.65, 10.91], "O50": [9.85, 2.27, 4.05], "O51": [0.22, 9.52, 6.7], "O52": [3.33, 0.41, 8.34], "O53": [7.82, 8.27, 2.91], "O54": [1.02, 1.81, 9.09], "O55": [7.39, 8.74, 5.74], "O56": [11.37, 11.22, -0.68], "O57": [2.59, 8.61, 5.21], "O58": [0.21, 3.27, 5.37], "O59": [2.58, 3.56, 4.01], "O60": [3.15, 2.06, 10.89], "O61": [9.46, 5.46, 8.6], "O62": [4.46, 10.11, 1.01], "O63": [5.26, 8.08, 3.99], "O64": [5.27, 11.62, 7.91], "O65": [11.98, 2.78, 2.06], "O66": [4.09, 4.27, 1.8], "O67": [0.99, 0.32, 6.7], "O68": [3.06, 6.42, 3.59], "O69": [5.6, 0.65, 9.97], "O70": [11.61, 5.08, 0.57], "O71": [0.65, 2.89, 11.63], "O72": [2.58, 10.77, 7.31], "O73": [4.51, 8.89, 7.85], "O74": [4.41, 6.71, 6.28], "O75": [2.59, 2.71, 6.87], "O76": [0.31, 13.44, 3.92], "O77": [5.04, 4.74, 4.51], "O78": [6.9, 11.31, 1.81], "O79": [9.74, 2.93, 11.39], "O80": [2.06, 7.32, 7.94], "O81": [3.62, 10.73, 9.97], "O82": [7.93, 9.41, 8.55], "O83": [9.83, 8.08, 7.01], "O84": [5.72, 8.79, 10.31], "O85": [9.55, 10.11, 1.82], "O86": [4.5, 6.4, 9.18], "O87": [2.08, 5.3, 6.12], "O88": [3.26, 7.99, 11.12], "O89": [7.21, 6.86, 7.81], "O90": [7.19, 5.08, 10.13], "O91": [11.65, 13.74, 0.64], "O92": [10.46, 4.89, 3.18], "O93": [1.53, 11.14, 4.8], "O94": [1.25, 11.67, 1.85], "O95": [-2.0, 0.58, 10.39], "O96": [11.81, 6.82, 5.54], "O97": [8.61, 1.74, 6.73], "O98": [5.07, 1.9, 3.04], "O99": [8.75, 5.49, 1.02], "O100": [12.15, 5.08, 7.77], "O101": [1.73, 12.87, -0.7], "O102": [9.11, 12.6, 0.67], "O103": [3.1, 0.61, 4.83], "O104": [7.48, 6.12, 4.56], "O105": [7.74, 10.5, 11.05], "O106": [5.89, 1.41, 7.34], "O107": [10.54, 7.45, 1.95], "Ti108": [3.99, 10.48, 8.29]}}, "gap_in_hse06_ev": 5.3, "gap_in_r2scan_ev": 4.03, "levels": [{"charges": "+1/0", "above_valence_edge_in_hse06_ev": 0.63, "below_conduction_edge_in_hse06_ev": 4.68, "above_valence_edge_in_r2scan_ev": -0.12, "notes_on_hse06": ["Here the spin changes on the atoms beside the Ti, and hardly on the Ti itself."]}, {"charges": "0/−1", "above_valence_edge_in_hse06_ev": 5.98, "below_conduction_edge_in_hse06_ev": -0.68, "notes_on_hse06": ["Here it lies above the conduction edge, so charge −1 is at best metastable."]}, {"charges": "−1/−2", "above_valence_edge_in_hse06_ev": null, "below_conduction_edge_in_hse06_ev": null, "notes_on_hse06": ["Here there is no value, as a carrier is spread over the cell at charge −2."]}], "vertical_levels": [{"from_charge": "+1", "to_charge": "0", "above_valence_edge_in_hse06_ev": 3.12, "below_conduction_edge_in_hse06_ev": 2.18}, {"from_charge": "−1", "to_charge": "0", "above_valence_edge_in_hse06_ev": 4.65, "below_conduction_edge_in_hse06_ev": 0.65}], "states_in_hse06": [{"charge": "+1", "unpaired_electrons": 1, "carriers": "on or beside the defect", "lowest_of_the_charges_tried_at_fermi_levels": "below 0.63 eV", "formation_energy_in_r2scan_ev": -4.19, "correction_included_in_hse06_ev": 0.28, "bonds_of_the_added_Ti": "O at 1.76, O at 1.77, O at 1.87, O at 1.93, O at 2.20 Å", "atoms_with_most_spin": [{"atom": "O72", "spin": 0.57, "from_the_added_atom_angstrom": 1.9, "bonds": "Ge at 1.79, Ti at 1.93 Å"}, {"atom": "O73", "spin": 0.45, "from_the_added_atom_angstrom": 1.9, "bonds": "Ge at 1.79, Ti at 1.87 Å"}], "other_minima": [{"uncorrected_energy_over_this_in_hse06_ev": 0.08, "unpaired_electrons": 1}], "unpaired_electrons_tried_in_either_method": [1], "starts": {"HSE06": 3, "r²SCAN": 10}, "largest_force_ev_per_angstrom": 0.021, "relaxed_positions_of_atoms_that_moved_over_0.15_angstrom": {"Ge4": [3.73, 7.1, 7.72], "Ge6": [8.2, 8.41, 7.22], "Ge13": [7.42, 9.2, 10.07], "Ge14": [3.05, 9.76, 11.5], "Ge19": [7.47, 6.34, 11.38], "Ge21": [4.79, 7.44, 10.53], "Ge25": [11.05, 8.5, 5.73], "Ge32": [1.96, 9.86, 6.06], "O38": [5.8, 6.8, 11.78], "O49": [8.21, 7.82, 10.77], "O51": [0.35, 9.62, 6.65], "O62": [4.35, 10.12, 1.21], "O64": [5.42, 11.69, 8.05], "O72": [2.89, 10.29, 7.53], "O73": [4.34, 8.77, 7.62], "O74": [4.35, 6.55, 6.21], "O76": [0.34, 13.22, 3.96], "O78": [6.86, 11.21, 1.95], "O81": [3.7, 10.74, 10.18], "O82": [7.91, 9.62, 8.47], "O83": [9.92, 8.38, 7.05], "O84": [5.65, 8.91, 9.85], "O87": [1.93, 5.32, 5.93], "O89": [7.33, 7.0, 7.81], "O90": [7.23, 5.24, 10.08], "O93": [2.0, 11.21, 5.0], "O99": [8.8, 5.67, 0.94], "O103": [3.07, 0.8, 4.85], "O105": [7.43, 10.56, 11.12], "O106": [5.84, 1.55, 7.37], "Ti108": [4.46, 10.32, 8.65]}}, {"charge": "0", "unpaired_electrons": 0, "lowest_of_the_charges_tried_at_fermi_levels": "above 0.63 eV", "formation_energy_in_r2scan_ev": -4.32, "bonds_of_the_added_Ti": "O at 1.77, O at 1.79, O at 1.79, O at 1.83 Å", "unpaired_electrons_tried_in_either_method": [0], "starts": {"HSE06": 3, "r²SCAN": 7}, "largest_force_ev_per_angstrom": 0.01, "relaxed_positions_of_atoms_that_moved_over_0.15_angstrom": {"O64": [5.38, 11.73, 7.94], "O72": [2.66, 10.77, 7.18], "O83": [9.84, 8.25, 7.09], "O106": [5.85, 1.57, 7.32]}}, {"charge": "−1", "unpaired_electrons": 1, "carriers": "on or beside the defect", "correction_included_in_hse06_ev": 0.27, "bonds_of_the_added_Ti": "O at 1.87, O at 1.90, O at 1.90, O at 1.92 Å", "atoms_with_most_spin": [{"atom": "Ti108", "spin": 0.86}], "other_minima": [{"uncorrected_energy_over_this_in_hse06_ev": -0.12, "unpaired_electrons": 1, "carriers": "some spread over the cell"}], "unpaired_electrons_tried_in_either_method": [1], "starts": {"HSE06": 2, "r²SCAN": 9}, "largest_force_ev_per_angstrom": 0.015, "relaxed_positions_of_atoms_that_moved_over_0.15_angstrom": {"Ge1": [7.26, 2.51, 7.72], "Ge6": [8.2, 8.45, 7.32], "Ge25": [11.08, 8.43, 5.85], "Ge26": [5.11, 0.46, 8.32], "Ge29": [7.89, 5.47, 8.49], "Ge32": [1.86, 9.99, 5.85], "Ge34": [10.59, 4.26, 7.7], "O44": [7.19, 4.25, 7.48], "O45": [4.82, 12.89, 0.56], "O48": [9.93, 4.07, 6.09], "O51": [0.43, 9.48, 6.74], "O53": [7.91, 8.21, 3.03], "O57": [2.54, 8.61, 5.02], "O58": [0.19, 3.13, 5.29], "O61": [9.64, 5.48, 8.49], "O64": [5.51, 11.9, 7.86], "O69": [5.6, 0.8, 9.96], "O72": [2.84, 10.98, 6.8], "O73": [4.21, 8.84, 7.91], "O74": [4.26, 6.66, 6.28], "O80": [1.98, 7.08, 8.03], "O81": [3.71, 10.8, 10.08], "O82": [7.94, 9.58, 8.62], "O83": [9.92, 8.44, 7.15], "O87": [1.9, 5.3, 5.91], "O89": [7.38, 7.01, 7.9], "O90": [7.4, 5.16, 10.12], "O93": [1.27, 11.14, 4.67], "O95": [-2.23, 0.53, 10.45], "O96": [11.62, 6.78, 5.76], "O100": [12.23, 4.78, 7.67], "O102": [9.17, 12.55, 0.81], "O106": [5.73, 1.81, 7.39], "Ti108": [4.08, 10.67, 8.22]}}, {"charge": "−2", "unpaired_electrons": 0, "carriers": "some spread over the cell", "bonds_of_the_added_Ti": "O at 1.77, O at 1.79, O at 1.79, O at 1.83 Å", "other_minima": [{"uncorrected_energy_over_this_in_hse06_ev": 0.13, "unpaired_electrons": 2}], "unpaired_electrons_tried_in_either_method": [0, 2], "starts": {"HSE06": 5, "r²SCAN": 12}, "largest_force_ev_per_angstrom": 0.02, "relaxed_positions_of_atoms_that_moved_over_0.15_angstrom": {"O72": [2.68, 10.76, 7.18], "O81": [3.52, 10.6, 10.0], "O83": [9.82, 8.24, 7.13]}}]}